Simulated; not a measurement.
{"formula": "YbPO4", "space_group": "I4_1/amd", "property": "relaxed structure and ground state", "method": {"name": "optB88-vdW", "program": "VASP 6.6.1", "in_general": "The crystal is relaxed with density functional theory in VASP, a plane-wave PAW code, using optB88-vdW, a nonlocal van der Waals functional, with spin. DFT starts from a learned potential's guess (PET-MAD or PET-OMat) where that lies near the starting structure, and from the starting structure too where the guess goes far. A few collinear magnetic orders are tried wherever a moment survives, and the relaxation keeps the starting symmetry unless such an order lowers it. All this is at 0 K, for perfectly ordered crystals, without zero-point energy, spin–orbit coupling or a Hubbard U. VASP gives the energies, forces and stresses, and our own optimiser moves the atoms and the cell, with the stress corrected for the finite cutoff.", "caveats": ["The ground state's runs didn't search the filling of the open d or f shell, so a state of lower energy, perhaps with a gap, may have been missed."]}, "notes": ["Yb's 4f electrons are in the valence. Functionals often place such levels poorly, and we haven't tested optB88-vdW on them."], "structure": {"origin_choice": 2, "cell": {"a": 6.874, "c": 6.051}, "sites": [["Yb", "4a", 0, 0.75, 0.125], ["P", "4b", 0, 0.25, 0.375], ["O", "16h", 0, 0.0738, 0.2147]], "relaxed_in": "optB88-vdW", "starting_structure": "a measured one from the Crystallography Open Database", "before_relaxation": {"space_group": "I4_1/amd", "origin_choice": 2, "cell": {"a": 6.809, "c": 5.964}, "sites": [["Yb", "4a", 0, 0.75, 0.125], ["P", "4b", 0, 0.25, 0.375], ["O", "16h", 0, 0.074, 0.215]]}}, "values": {"volume_Å3_per_atom": 11.92, "density_g_per_cm3": 6.23, "formation_energy_eV_per_atom": -2.922, "band_gap_eV": 0.0, "magnetic_order": "ferromagnetic", "net_spin_moment_μB_per_formula_unit": 1.0, "largest_atomic_spin_moment_μB": 0.81}, "measured": ["Measured at an unlisted temperature: a = 6.809 Å and c = 5.964 Å (Ni et al., American Mineralogist 80, 21, 1995; COD 9001660). The relaxed volume is 3.4% larger. In the measured cell, the relaxed fractional coordinates put every atom within 0.01 Å of its measured place."], "notes_on_the_results": {"notes": ["Relaxed YbPO₄: space group I4_1/amd, 12 atoms in the primitive cell, 11.92 Å³ per atom, 6.23 g/cm³", "Neighbours: Yb has 8 O (4 at 2.29 and 4 at 2.39 Å) [distorted YbO₈ triangular dodecahedron]. P has 4 O at 1.55 Å. O has 1 P at 1.55 Å and 2 Yb at 2.29 and 2.39 Å. The shortest Yb–Yb distance is 3.76 Å.", "Formation energy: −2.922 eV per atom, from fcc Yb (space group Fm-3m), black P (space group Cmce; measured enthalpies usually start from red P or else from white P, which lies higher) and O₂ molecules.", "Magnetism: ferromagnetic, with a net moment of 1.00 μB per formula unit (μ₀M = 0.163 T). The moments within atomic spheres, whose radii are about 0.4 of each atom's shortest bond and so grow with it, are Yb 0.81, O 0.04 μB.", "This is the lowest state found from 12 collinear starts. On the structure relaxed from parallel spins, rougher runs with fewer k-points give the states these energies in meV per Yb, by the share of Yb–Yb pairs that are opposed: parallel, 0; 1/4 at 3.76 Å, 1/4 at 5.69 Å and half at 5.73 Å, +14.1; 1/4 at 3.76 Å, 3/4 at 5.69 Å and half at 5.73 Å, +17.9; half at 3.76 Å, half at 5.69 Å and half at 5.73 Å, +23; all at 3.76 Å, all at 5.69 Å and none at 5.73 Å, +57. An order that turns over less often, as with two layers up and two down, or unevenly, as with one spin in four, lies closer to parallel spins, at +14.1 meV per Yb in the rougher runs, but isn't counted as the best other state. The list leaves out further states, from +25 up.", "Band gap (optB88-vdW): none, so it is a metal. The density of states at the Fermi level, averaged over about 0.1 eV, is 1.41 per eV per atom. Its spin polarisation is 100%, in favour of the minority spin. It is a half-metal: the majority spin has a gap of 6.01 eV, with the Fermi level 0.41 eV above the gap's lower edge."]}, "run_times": {"this_calculation": ["VASP, optB88-vdW single point, 12 runs (12 atoms): from 88 s to 22 min (both of those: 4×4×4 k-mesh, spin-polarised, light settings) on 16 vCPUs, summing to 89 min.", "VASP, optB88-vdW single point, 5 runs (spin-polarised, light settings): from 28 min (48 atoms, 24 k-points) to 73 min (24 atoms, 48 k-points) on 32 vCPUs (AMD EPYC), summing to 3.7 h.", "The learned potential PET-OMat, finite-difference Hessian to precondition DFT's relaxation, 3 runs (12 atoms): 8 to 10 s each on 4 vCPUs (AMD EPYC), summing to 27 s.", "VASP, optB88-vdW relaxation, 3 runs (12 atoms, spin-polarised): from 16 min (7×7×7 k-mesh, 3 steps) to 36 min (144 k-points, 5 steps) on 16 vCPUs (AMD EPYC), summing to 75 min.", "VASP, optB88-vdW single point with band energies (12 atoms, 7×7×7 k-mesh, bands at 110 k-points, spin-polarised): 11 min on 16 vCPUs (Intel Xeon).", "Together these used 164 vCPU-hours."]}}